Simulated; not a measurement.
{"formula": "Nb4Ir5Zn", "space_group": "P4/mmm", "property": "optical response and colour of a metal", "method": {"name": "r²SCAN", "program": "dft", "known_error": "In our tests on 21 metals, its reflectance near 633 nm missed the measured one by 4 percentage points in the median, but by 19 to 28 in copper, TiN and AuAl₂, and in an earlier test by 38 in VN."}, "notes": ["The spectrum is that of independent particles, without local fields or spin–orbit coupling. The free electrons' damping isn't calculated, but taken as 0.1 eV. The transitions between bands are smeared by 0.1 eV, and their lifetimes, which would smooth peaks and dips, are left out.", "A reflectance is a flat surface's at normal incidence, and the colour is that of its mirror reflection in daylight. They and ε are means over polarisations. The film is free-standing and has that mean ε, and the sunlight is AM1.5G. The sphere is far smaller than the wavelength, and a value for a range is a mean over photon energy.", "The lowest plasmon is taken as the first energy at which ε₁ rises through zero with an ε₂ under 2, or under 5 if that zero is sharp. The strongest peak of energy loss can lie far higher. Over 8 eV ε₁ often grazes zero, so the plasmon can be many eV wide, and another zero could have counted. Its energy hasn't been tested against measurement."], "values": {"unscreened_plasma_energy_of_free_electrons_eV": 6.72, "least_unscreened_plasma_energy_over_polarisations_eV": 5.49, "polarisation_of_plasmon_and_onset": "across c", "lowest_plasmon_eV": 13.33, "interband_onset_eV": null, "reflectance_percent": {"450 nm": 60, "550 nm": 57, "633 nm": 52, "650 nm": 51}, "permittivity_at_633_nm": {"ε1": 13, "ε2": 24}, "interband_ε2": {"0.5 eV": 68, "0.75 eV": 36, "1 eV": 16, "1.25 eV": 11, "1.5 eV": 11, "2 eV": 25, "3 eV": 23, "5 eV": 13}, "colour_CIELAB": {"L*": 80, "a*": -2, "b*": -3, "C*": 4}, "sunlight_absorbed_by_an_opaque_piece_percent": 37, "daylight_through_a_10_nm_film_percent": 14, "width_of_hyperbolic_range_eV": 0.0, "absorption_of_a_small_sphere_in_water_um2_per_um3": {"400 to 700 nm": 9.1, "700 to 1350 nm": 6.4}, "mean_interband_ε2_from_800_to_2500_nm": 24}, "structure": {"cell": {"a": 2.884, "c": 18.533}, "sites": [["Nb", "2g", 0, 0, 0.1033], ["Nb", "2g", 0, 0, 0.311], ["Ir", "1c", 0.5, 0.5, 0], ["Ir", "2h", 0.5, 0.5, 0.207], ["Ir", "2h", 0.5, 0.5, 0.4097], ["Zn", "1b", 0, 0, 0.5]], "relaxed_in": "r²SCAN", "starting_structure": "a calculated one from the Alexandria database"}, "ground_state": {"method": "r²SCAN", "program": "dft", "energy_above_hull_meV_per_atom": 47, "magnetic_order": "none"}, "notes_on_the_results": {"notes": ["The free electrons' plasma energy is 6.72 eV (7.3 across c and 5.5 along c). The plasmon is given for light polarised across c, where the crystal conducts best. That polarisation's ε₁ first rises through zero at 1.50 eV, but with an ε₂ of 11 that is too damped to count as a plasmon. The lowest zero that is sharp, or has little loss, is the plasmon at 13.33 eV.", "Up to 8 eV, the mean ε₂ of the transitions between bands has a local peak of 30 at 2.4 eV. For light polarised across c, the ε₂ of the transitions between bands is already over 1 at 0.3 eV, the lowest energy that is looked at, so no onset is given. A clear window, in which it stays under 1 just above the plasmon, is looked for only where the plasmon lies under 5 eV.", "Between 0.5 and 5 eV, a small sphere of it in water absorbs with its most prominent peak at 1.46 eV, where its cross-section for each volume is 14 μm² per μm³ and ε is −2.7 + 10i for the polarisation that absorbs most. By 5 eV that cross-section has risen further, to 41. The sphere's plasmon needs ε₁ near −3.5 and a small ε₂.", "From 3.12 eV to 4.62 eV, ε₁ is negative for one polarisation and positive for another. But to count as hyperbolic it has to be larger in size than ε₂ in both, and no such range is 0.05 eV wide. Within that stretch it comes nearest at 3.44 eV, where ε is −6.1 + 20i across c and 2.5 + 17i along c."]}, "run_times": {"this_property": ["r²SCAN single point with independent-particle optics (10 atoms, 484 k-points, 242-point k-mesh for the optics, 171 bands, k·p interpolation between the k-points): 2.9 min on 4 vCPUs (AMD EPYC)."]}}